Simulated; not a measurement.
{"formula": "Cu3VS4", "space_group": "P-43m", "property": "the band gap as a Kohn–Sham gap plus an explicit derivative discontinuity", "method": {"name": "the GLLB-SC potential, starting from the crystal as relaxed in r²SCAN", "program": "GPAW 26.7.0", "run_in": "GLLB-SC", "in_general": "Kuisma and colleagues' potential (2010) models exact exchange, and jumps when an electron is added. It runs self-consistently on the ground state's structure, in any antiferromagnetic order, without spin–orbit coupling. Against measured gaps (Tran and Blaha's list, 2017), at measured cells, ours err by 0.35 eV without bias for 29 common s–p semiconductors. They average 0.8 eV too high for 19 wide-gap insulators, and 0.9 too low for four copper(I) compounds. GPAW gives the levels and the discontinuity, and our own scripts find the band edges. Any check in JDFTx uses pseudopotentials from an atomic solver of our own, since it can't read GPAW's files."}, "structure": {"cell": {"a": 5.377}, "sites": [["Cu", "3c", 0, 0.5, 0.5], ["V", "1b", 0.5, 0.5, 0.5], ["S", "4e", 0.2634, 0.2634, 0.2634]], "relaxed_in": "r²SCAN", "starting_structure": "a measured one from the Crystallography Open Database"}, "values": {"band_gap_in_GLLB-SC_in_eV": 1.75, "excess_of_the_least_direct_gap_over_the_band_gap_in_GLLB-SC_in_eV": 0.32}, "notes_on_the_results": {"notes": ["Band gap in GLLB-SC, by GPAW, on the structure that r²SCAN gave: 1.75 eV, indirect, from R to X. The least direct gap is 2.07 eV, at a point near k = (0.5, 0.5, 0.13). Here k is in the reciprocal axes of the conventional cell.", "The Kohn–Sham levels lie 1.32 eV apart, and the derivative discontinuity raises the empty ones by 0.43 eV.", "Band gap in r²SCAN itself, by our DFT code in the ground state: 1.19 eV, indirect, from R to X."]}, "run_times": {"this_calculation": ["GPAW, GLLB-SC ground state and band-edge search (8 atoms, 54 k-points): 78 s on 16 vCPUs (AMD EPYC)."]}}